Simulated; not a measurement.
{"formula": "CuF2", "space_group": "P4_2/mnm", "property": "magnetic ordering temperature, exchange couplings and magnons", "method": {"name": "r²SCAN+U (U = 3 eV on Cu) fit to collinear orders' energies, with a classical Monte Carlo", "program": "The DFT code and UppASD 6.0.2", "known_error": "Our tests had too few crystals with such spins to give its error."}, "notes": ["The couplings are from the energies of collinear orders, with the relaxed crystal held. 25 runs were made, in cells of up to 24 atoms. The k-meshes have 32 to 175 points.", "The Curie–Weiss temperature is much rougher than an ordering temperature, and can have the wrong sign where couplings compete.", "With the same couplings, quantum spins S would have mean-field and Curie–Weiss temperatures (S + 1)/S times as large as these classical ones.", "With a U the couplings and magnons may still be too strong. Classical spins order too low, which can hide that in the temperature.", "The remaining notes are on the crystal's structure and ground state.", "A measured crystal that otherwise matches it is reported with a distortion to a lower symmetry, which the calculated one lacks.", "In our tests on five chlorides and bromides, the gap in r²SCAN with a U was up to 1.5 eV too narrow. We have tested no fluoride, whose gap may be several eV too narrow.", "r²SCAN+U can choose the wrong magnetic order, or give one to a crystal that really has none."], "values": {"neel_temperature_K": null}, "structure": {"cell": {"a": 4.515, "c": 3.29}, "sites": [["Cu", "2a", 0, 0, 0], ["F", "4f", 0.2943, 0.2943, 0]], "relaxed_in": "r²SCAN+U (U = 3 eV on Cu)", "starting_structure": "a calculated one from the Open Quantum Materials Database"}, "measured": ["The measured magnetic order is antiferromagnetic, at 1.9 K, by neutron diffraction, on a powder, for the crystal whose published structure has space group P2_1/c (Chatterji and Hansen, arXiv:1106.1349, 2011).", "The measured Néel temperature is 72 ± 9 K, by neutron diffraction, on a powder, for the crystal whose published structure has space group P2_1/c (Chatterji and Hansen, arXiv:1106.1349, 2011).", "A real order can be non-collinear, or repeat over a longer distance than any of the few arrangements that are calculated."], "ground_state": {"method": "r²SCAN+U", "program": "dft", "energy_above_hull_meV_per_atom": 11, "magnetic_order": "antiferromagnetic"}, "notes_on_the_results": {"notes": ["Without a U, this fit gave KCuF₃ five times its measured temperature, so with spins on Cu none of the figures below is given as a value.", "They are fitted to E = −Σ J e·e over pairs of unit vectors, so a positive J favours parallel spins. There are 11 couplings, out to 7.3 Å, which take in those of longer bonds. Of the couplings, 6 are too small to tell from none, and taken as none. The fit misses the energies by 0.04 meV per spin, where those energies span 11 meV per spin. The spins are Cu 1.0 μB, by the orders' net moments.", "The chief couplings in meV, each with the first atom's number of such neighbours and how their spins lie: Cu–Cu −0.65 (2 at 3.29 Å, parallel), −1.36 (8 at 3.59 Å, opposed), −0.07 (8 at 5.59 Å, parallel), −0.80 (2 at 6.38 Å, parallel), −0.02 (4 at 7.18 Å, parallel).", "All of one atom's couplings add up to: Cu +7.32 meV. In such a sum each counts as positive where it favours this order. In the model, parallel spins lie 11 meV per spin above this order, with the structure held.", "In the model this order is stable against every small turn, so no spiral, canting or other order lies lower.", "In a classical Monte Carlo (UppASD) it orders at 17 K, against 28 K in mean field. Couplings that oppose this order cancel 33% of those that favour it. The Monte Carlo's figure is sensitive to errors in that share. The Curie–Weiss temperature is −56 K for these classical spins.", "Magnons, by UppASD's linear spin-wave theory without anisotropy: their band is 20 meV wide, and long waves travel at 3.9 km/s in the fastest direction and 2.9 in the slowest.", "The remaining notes are on the crystal's structure and ground state.", "The crystal lies 11 meV per atom above another structure of this formula, a measured one (COD 1533167) in space group P2_1/c."]}, "run_times": {"this_property": ["r²SCAN+U single point, 25 runs (spin-polarised): from 4 s (6 atoms, 175 k-points) to 49 s (24 atoms, 36 k-points) on 4 vCPUs (AMD EPYC), summing to 8.7 min.", "UppASD, classical Heisenberg Monte Carlo temperature scan with the model's ground state and spin waves (2 spins and 24 couplings per cell, supercells of some thousands of spins): 25 s on 16 vCPUs (AMD EPYC).", "Together these used 42 vCPU-minutes."]}}